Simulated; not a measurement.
{"formula": "Mo2BC", "space_group": "Cmcm", "property": "sound speeds, the Debye temperature, and rough estimates of the thermal conductivity", "method": {"name": "Christoffel's equation for sound, starting from the crystal as relaxed in PBE+D3", "program": "dft", "run_in": "PBE+D3", "by_quantity": ["Debye temperature, longitudinal speed of sound, transverse speed of sound: PBE+D3, from the elastic constants"], "in_general": "The elastic constants, from strained cells in the ground state's own method, give the speeds and the Debye temperature. Cahill's model gives the conductivity of a glass, and Slack's formula a rough one for the crystal, with no scattering calculated and the anharmonicity guessed from Poisson's ratio. In our test on 51 measured crystals, with r²SCAN's elastic constants, Slack's was typically off by a factor of 2.6, either way. The ground state's own program gives the stresses. Our own scripts fit the elastic constants to them, and apply the published formulas."}, "structure": {"cell": {"a": 3.08, "b": 17.344, "c": 3.045}, "sites": [["Mo", "4c", 0, 0.072, 0.25], ["Mo", "4c", 0, 0.3149, 0.25], ["B", "4c", 0, 0.4718, 0.25], ["C", "4c", 0, 0.1915, 0.25]], "relaxed_in": "PBE+D3", "starting_structure": "a calculated one from the Materials Project"}, "values": {"longitudinal_sound_speed_of_a_polycrystal_in_km/s": 8.3, "shear_sound_speed_of_a_polycrystal_in_km/s": 4.79, "Debye_mean_of_the_sound_speeds_in_km/s": 5.3, "highest_sound_speed_in_any_direction_in_km/s": 8.85, "lowest_sound_speed_in_any_direction_in_km/s": 4.43, "acoustic_impedance_of_a_polycrystal_in_MRayl": 72.8, "Debye_temperature_from_the_elastic_constants_in_K": 728, "least_lattice_thermal_conductivity_at_300_K_by_Cahill's_model_in_W/(m_K)": 1.53, "lattice_thermal_conductivity_at_300_K_by_Slack's_formula_in_W/(m_K)": null}, "notes_on_the_results": {"notes": ["Sound, from the elastic constants by the DFT code's PBE+D3: in a polycrystal 8.30 km/s lengthwise and 4.79 in shear, from a bulk modulus of 336 GPa, a shear modulus of 201 GPa and a density of 8.77 g/cm³. Its acoustic impedance is 72.8 MRayl.", "The three waves' speeds in km/s are 7.97, 5.69 and 4.64 along a; 8.20, 4.64 and 4.57 along b; 8.23, 5.69 and 4.57 along c. Over all directions they range from 4.43 to 8.85.", "Debye temperature: 728 K, from a mean speed of 5.30 km/s, which is over the single crystal's directions and weights the slowest waves most.", "Cahill's model gives 1.53 W/(m K) at 300 K for the conductivity that its lattice would have as a glass, which is roughly the least that it could have.", "In PBE+D3 it is a metal, whose electrons carry and scatter heat, so Slack's estimate is left out."]}, "run_times": {"this_calculation": ["PBE+D3 relaxation in a fixed cell for the elastic constants, 6 runs (8 atoms, 22×22×22 k-mesh): from 71 s to 3.0 min (both of those: 5 steps) on 16 vCPUs, summing to 10 min."]}}